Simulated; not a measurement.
{"formula": "Rb3LiCu2Br8", "space_group": "C2/m", "property": "electric field gradients and quadrupole couplings", "method": {"name": "r²SCAN+U+rVV10 (U = 3 eV on Cu)", "program": "dft", "known_error": "In our tests on 74 crystals, none a known magnet or with a U, 83 quadrupole couplings lay typically 10% from the measured ones, but small ones can be far off, and in four salts with nearly degenerate d orbitals Fe's Mössbauer splittings were mostly 1.6 to 3 times too large."}, "notes": ["The gradients are for atoms at rest. Vzz is the tensor's principal value of largest size. A coupling is the size of eQVzz/h, for the isotope's tabulated quadrupole moment Q (Stone, IAEA, INDC(NDS)-0833, 2021). A site's number counts its element's sites in the structure's order.", "The gradients are those of the magnetic state, whose order, uneven filling of the orbitals or slight distortion can give a site a gradient or an asymmetry that the structure's symmetry forbids. Where it makes a site's atoms differ, the largest is given. An NQR line leaves out the hyperfine field of that order, which would split it.", "The remaining notes are on the crystal's structure and ground state.", "In our tests on five chlorides and bromides, the gap in r²SCAN with a U was up to 1.5 eV too narrow.", "r²SCAN+U+rVV10 can choose the wrong magnetic order, or give one to a crystal that really has none."], "caution": "Some of these results are doubtful; see the notes after them.", "values": {"sites": {"Rb1": {"Vzz_1e21_V_per_m2": -2.53, "asymmetry": 0.85, "isotope": "87Rb", "quadrupole_coupling_size_MHz": 8.17, "highest_NQR_line_MHz": 4.56}, "Rb2": {"Vzz_1e21_V_per_m2": -1.67, "asymmetry": 0.18, "isotope": "87Rb", "quadrupole_coupling_size_MHz": 5.4, "highest_NQR_line_MHz": 2.71}, "Li": {"Vzz_1e21_V_per_m2": -0.119, "asymmetry": 0.01, "isotope": "7Li", "quadrupole_coupling_size_MHz": 0.115, "highest_NQR_line_MHz": 0.057}, "Cu": {"Vzz_1e21_V_per_m2": -16.4, "asymmetry": 0.34, "Vzz_axis": "at 53° to its shortest bond (to Br)", "isotope": "63Cu", "quadrupole_coupling_size_MHz": 87.3, "highest_NQR_line_MHz": 44.5}, "Br1": {"Vzz_1e21_V_per_m2": 14.4, "asymmetry": 0.25, "isotope": "79Br", "quadrupole_coupling_size_MHz": 108, "highest_NQR_line_MHz": 54.3}, "Br2": {"Vzz_1e21_V_per_m2": -16.1, "asymmetry": 0.49, "isotope": "79Br", "quadrupole_coupling_size_MHz": 120, "highest_NQR_line_MHz": 62.4}, "Br3": {"Vzz_1e21_V_per_m2": 30.4, "asymmetry": 0.12, "isotope": "79Br", "quadrupole_coupling_size_MHz": 227, "highest_NQR_line_MHz": 114}}}, "structure": {"cell": {"a": 12.757, "b": 7.28, "c": 9.454, "beta": 90.08}, "sites": [["Rb", "2a", 0, 0, 0], ["Rb", "4i", 0.3348, 0, 0.3816], ["Li", "2c", 0, 0, 0.5], ["Cu", "4i", 0.331, 0, 0.7979], ["Br", "4i", 0.1612, 0, 0.661], ["Br", "4i", 0.2907, 0, 0.0359], ["Br", "8j", 0.0756, 0.2552, 0.3052]], "relaxed_in": "r²SCAN+U+rVV10 (U = 3 eV on Cu)", "starting_structure": "a calculated one from the Alexandria database"}, "ground_state": {"method": "r²SCAN+U+rVV10", "program": "dft", "energy_above_hull_meV_per_atom": 61, "magnetic_order": "antiferromagnetic"}, "notes_on_the_results": {"notes": ["By Löwdin's projections, Cu's d orbitals hold 9.53 electrons, and dxy + dx²−y² − (dxz + dyz)/2 − dz² is −0.42, with z along the axis of Vzz. These counts move charge from anions to cations, so they compare only between sites with like neighbours, and to about 0.03 electron. A positive imbalance makes Vzz more positive, but uneven p orbitals, which aren't counted, often outweigh it.", "Where the asymmetry is near 1, Vzz's sign and axis say little.", "The remaining notes are on the crystal's structure and ground state.", "The crystal's relaxation began in space group P-3m1 with 14 atoms in the primitive cell, and didn't keep that symmetry.", "The electrons with a U may settle in several states, and this is the lowest that a search found in this cell."]}, "run_times": {"this_property": ["r²SCAN+U+rVV10 single point with electric field gradients (28 atoms, 64 k-points, spin-polarised): 40 s on 16 vCPUs (AMD EPYC).", "r²SCAN+U+rVV10 single point (28 atoms, 64 k-points, spin-polarised): 1.9 min on 16 vCPUs (Intel Xeon).", "Together these used 40 vCPU-minutes."]}}